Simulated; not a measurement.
{"formula": "Zr2Pd3", "space_group": "I4/mmm", "property": "optical response and colour of a metal", "method": {"name": "r²SCAN", "program": "dft", "known_error": "In our tests on 21 metals, its reflectance near 633 nm missed the measured one by 4 percentage points in the median, but by 19 to 28 in copper, TiN and AuAl₂, and in an earlier test by 38 in VN."}, "notes": ["The spectrum is that of independent particles, without local fields or spin–orbit coupling. The free electrons' damping isn't calculated, but taken as 0.1 eV. The transitions between bands are smeared by 0.1 eV, and their lifetimes, which would smooth peaks and dips, are left out.", "A reflectance is a flat surface's at normal incidence, and the colour is that of its mirror reflection in daylight. They and ε are means over polarisations. The film is free-standing and has that mean ε, and the sunlight is AM1.5G. The sphere is far smaller than the wavelength, and a value for a range is a mean over photon energy. The dip is the lowest clear local minimum from 390 to 750 nm, and its place is only rough.", "The lowest plasmon is taken as the first energy at which ε₁ rises through zero with an ε₂ under 2, or under 5 if that zero is sharp. The strongest peak of energy loss can lie far higher. Over 8 eV ε₁ often grazes zero, so the plasmon can be many eV wide, and another zero could have counted. Its energy hasn't been tested against measurement."], "values": {"unscreened_plasma_energy_of_free_electrons_eV": 4.13, "least_unscreened_plasma_energy_over_polarisations_eV": 3.48, "polarisation_of_plasmon_and_onset": "across c", "lowest_plasmon_eV": 11.29, "interband_onset_eV": null, "reflectance_percent": {"450 nm": 37, "550 nm": 35, "633 nm": 42, "650 nm": 43}, "permittivity_at_633_nm": {"ε1": 2.6, "ε2": 9.6}, "dip_in_reflectance": {"wavelength_nm": 540, "reflectance_percent": 34}, "interband_ε2": {"0.5 eV": 45, "0.75 eV": 44, "1 eV": 30, "1.25 eV": 20, "1.5 eV": 12, "2 eV": 9.1, "3 eV": 13, "5 eV": 13}, "colour_CIELAB": {"L*": 67, "a*": 7, "b*": -1, "C*": 7}, "sunlight_absorbed_by_an_opaque_piece_percent": 49, "daylight_through_a_10_nm_film_percent": 41, "width_of_hyperbolic_range_eV": 0.0, "absorption_of_a_small_sphere_in_water_um2_per_um3": {"400 to 700 nm": 13, "700 to 1350 nm": 8.2}, "mean_interband_ε2_from_800_to_2500_nm": 30}, "structure": {"cell": {"a": 3.461, "c": 14.864}, "sites": [["Zr", "4e", 0, 0, 0.3896], ["Pd", "2a", 0, 0, 0], ["Pd", "4e", 0, 0, 0.1974]], "relaxed_in": "r²SCAN", "starting_structure": "a guess, made by putting other elements into another crystal's structure, and relaxing or resizing it with learned potentials"}, "ground_state": {"method": "r²SCAN", "program": "dft", "energy_above_hull_meV_per_atom": 25, "magnetic_order": "none"}, "notes_on_the_results": {"notes": ["The free electrons' plasma energy is 4.13 eV (4.4 across c and 3.5 along c). The plasmon is given for light polarised across c, where the crystal conducts best. That polarisation's ε₁ first rises through zero at 2.11 eV, but with an ε₂ of 8.2 that is too damped to count as a plasmon. The lowest zero that is sharp, or has little loss, is the plasmon at 11.29 eV.", "Up to 8 eV, the mean ε₂ of the transitions between bands has a local peak of 18 at 4.0 eV. For light polarised across c, the ε₂ of the transitions between bands is already over 1 at 0.3 eV, the lowest energy that is looked at, so no onset is given. A clear window, in which it stays under 1 just above the plasmon, is looked for only where the plasmon lies under 5 eV.", "At 633 nm, by axis, ε is −1.4 + 11i across c and 11 + 7.2i along c. Depending on the polarisation, it reflects 46% across c and 34% along c, a contrast of 12 points.", "Between 0.5 and 5 eV, a small sphere of it in water absorbs with its most prominent peak at 2.12 eV, where its cross-section for each volume is 17 μm² per μm³ and ε is 0.09 + 8.1i for the polarisation that absorbs most. By 5 eV that cross-section has risen further, to 41. The sphere's plasmon needs ε₁ near −3.5 and a small ε₂.", "From 1.42 eV to 2.11 eV, ε₁ is negative for one polarisation and positive for another, and that is the widest of several such stretches. But to count as hyperbolic it has to be larger in size than ε₂ in both, and no such range is 0.05 eV wide. Within that stretch it comes nearest at 1.57 eV, where ε is −4.5 + 14i across c and 3.1 + 9.2i along c."]}, "run_times": {"this_property": ["r²SCAN single point with independent-particle optics (5 atoms, 675 k-points, 93 bands, k·p interpolation between the k-points): 51 s on 4 vCPUs (AMD EPYC)."]}}